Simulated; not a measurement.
{"formula": "FrCrVF6", "space_group": "Imma", "property": "electric field gradients and quadrupole couplings", "method": {"name": "r²SCAN+U (U = 1 eV on Cr and 1 eV on V)", "program": "dft", "known_error": "In our tests on 74 crystals, none a known magnet or with a U, 83 quadrupole couplings lay typically 10% from the measured ones, but small ones can be far off, and in four salts with nearly degenerate d orbitals Fe's Mössbauer splittings were mostly 1.6 to 3 times too large."}, "notes": ["The gradients are for atoms at rest. Vzz is the tensor's principal value of largest size. A coupling is the size of eQVzz/h, for the isotope's tabulated quadrupole moment Q (Stone, IAEA, INDC(NDS)-0833, 2021). A site's number counts its element's sites in the structure's order.", "We haven't compared a gradient at Fr with measurement, so the known error doesn't cover it.", "The gradients are those of the magnetic state, whose order, uneven filling of the orbitals or slight distortion can give a site a gradient or an asymmetry that the structure's symmetry forbids. Where it makes a site's atoms differ, the largest is given. An NQR line leaves out the hyperfine field of that order, which would split it.", "The values leave out spin–orbit coupling.", "The remaining notes are on the crystal's structure and ground state.", "Nearly all the compounds of Fr from which the hull is built are copies of like elements' compounds, so a missing competing phase is likelier than usual.", "r²SCAN+U can choose the wrong magnetic order, or give one to a crystal that really has none."], "caution": "Some of these results are doubtful; see the notes after them.", "structure": {"cell": {"a": 7.39, "b": 7.471, "c": 10.437}, "sites": [["Fr", "4e", 0, 0.25, 0.6233], ["Cr", "4c", 0.25, 0.25, 0.25], ["V", "4a", 0, 0, 0], ["F", "4e", 0, 0.25, 0.3066], ["F", "4e", 0, 0.25, 0.9196], ["F", "16j", 0.2052, 0.0664, 0.1258]], "relaxed_in": "r²SCAN+U (U = 1 eV on Cr and 1 eV on V)", "starting_structure": "a guess, made by putting other elements into a known structure and scaling its cell"}, "values": {"sites": {"Fr": {"Vzz_1e21_V_per_m2": 2.19, "asymmetry": 0.49}, "Cr": {"Vzz_1e21_V_per_m2": 2.41, "asymmetry": 0.19, "isotope": "53Cr", "quadrupole_coupling_size_MHz": 8.74, "highest_NQR_line_MHz": 4.39}, "V": {"Vzz_1e21_V_per_m2": -2.75, "asymmetry": 0.57, "Vzz_axis": "towards a neighbouring F", "isotope": "51V", "quadrupole_coupling_size_MHz": 3.45, "highest_NQR_line_MHz": 0.715}, "F1": {"Vzz_1e21_V_per_m2": 11.0, "asymmetry": 0.28}, "F2": {"Vzz_1e21_V_per_m2": 5.71, "asymmetry": 0.48}, "F3": {"Vzz_1e21_V_per_m2": 8.67, "asymmetry": 0.41}}}, "ground_state": {"method": "r²SCAN+U", "program": "dft", "energy_above_hull_meV_per_atom": 0, "magnetic_order": "ferromagnetic"}, "notes_on_the_results": {"notes": ["By Löwdin's projections, V's d orbitals hold 3.44 electrons, and dxy + dx²−y² − (dxz + dyz)/2 − dz² is −0.07, with z along the axis of Vzz. These counts move charge from anions to cations, so they compare only between sites with like neighbours, and to about 0.03 electron. A positive imbalance makes Vzz more positive, but uneven p orbitals, which aren't counted, often outweigh it.", "At Fr, Cr, F1, F2 and F3, a coarser mesh of k-points may change the gradient by up to a quarter, or by 0.04 × 10²¹ V/m² where it is small.", "The remaining notes are on the crystal's structure and ground state.", "The lowest calculated mixture of competing phases rests on the fitted energy of Cr, with which that metal's compounds are usually off by 0.1 eV for each of its atoms, and seldom by over 0.3. Alloys and other metal-rich compounds of Cr are left out in r²SCAN+U, and one of them might lower the mixture.", "The gap depends on the magnetic order: on the k-points of the final runs in r²SCAN+U, an order with opposed spins at +4.6 meV per Cr or V atom has a gap of about 0.4 eV, where the given order has none.", "The electrons with a U may settle in several states, and this is the lowest that a search found in this cell.", "The crystal comes out as a metal with its U, which suits insulators: a U favours moments, and an order of charges or orbitals that would open a gap can be missed."]}, "run_times": {"this_property": ["r²SCAN+U single point with electric field gradients, 2 runs (18 atoms, spin-polarised): 31 s (300 k-points) and 47 s (9×9×9 k-mesh) on 16 vCPUs (AMD EPYC).", "r²SCAN+U single point (18 atoms, 384 k-points, spin-polarised): 2.0 min on 16 vCPUs (Intel Xeon).", "Together these used 54 vCPU-minutes."]}}